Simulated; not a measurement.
{"formula": "Sr3V2O7", "space_group": "I4/mmm", "property": "thermal expansion", "method": {"name": "harmonic phonons by finite displacements in r²SCAN+U", "program": "Our DFT code for the forces and phonopy 4.13 for the interpolation, with our own scripts for the force constants and sums", "known_error": "In our tests of r²SCAN, 11 of 136 crystals with a measured structure had an imaginary mode, and in 7 crystals whose lowest mode was at 20i to 73i cm⁻¹, VASP's lay within 9 cm⁻¹ of it."}, "notes": ["Those differ slightly, which adds to the error of any difference between the runs, and can by itself fail a check.", "Its magnetic state has less symmetry than its space group, as has any distortion that comes with it, which can split modes, and where it makes two kinds of one named point, the softer is listed.", "Wavevectors q are in the reciprocal axes of the conventional cell.", "The remaining notes are on the crystal's structure and ground state.", "The measured crystal that matches it was made under high pressure, and may be only metastable at normal pressure.", "r²SCAN+U can choose the wrong magnetic order, or give one to a crystal that really has none.", "A U can give moments to a compound with one d electron that really has none, as it does the metal SrVO₃, and VO₂, whose ions really pair."], "caution": "Some of these results are doubtful; see the notes after them.", "structure": {"cell": {"a": 3.917, "c": 19.705}, "sites": [["Sr", "2a", 0, 0, 0], ["Sr", "4e", 0, 0, 0.1803], ["V", "4e", 0, 0, 0.4025], ["O", "2b", 0, 0, 0.5], ["O", "4e", 0, 0, 0.3083], ["O", "8g", 0, 0.5, 0.0953]], "relaxed_in": "r²SCAN+U (U = 1 eV on V)", "starting_structure": "a measured one from the Crystallography Open Database"}, "values": {"mean_linear_expansion_at_300_K_1e-6_per_K": null}, "ground_state": {"method": "r²SCAN+U", "program": "our DFT code", "energy_above_hull_meV_per_atom": 7, "magnetic_order": "antiferromagnetic", "kind_of_order_is_decided_in_this_method": false}, "notes_on_the_results": {"notes": ["No expansion was calculated, since the quasi-harmonic approximation needs every phonon to be real.", "There are imaginary modes at 4 of the 8 wavevectors that were calculated. The lowest calculated mode is 600i cm⁻¹ at q = (1/2, 1/2, 0). It has 98% of its kinetic energy on O. O moves furthest. So the crystal, as calculated, would distort at 0 K. But the noise in the force constants is put at 1.63 eV/Å², far above the usual. With a Hubbard U that can mean that the slightest shifts rearrange the electrons, so that the forces aren't proportional to them. The size of that frequency then means little.", "With a Hubbard U, so large an imaginary mode, beside unusually noisy force constants, probably means that the electrons' calculated state is itself unstable, or nearly so, to an order of charges or orbitals that its cell or symmetry leaves out. It then doesn't show that the real crystal distorts. So none of its frequencies counts as a value.", "The remaining notes are on the crystal's structure and ground state.", "The magnetic order is undecided, since a last start reached a state below the one that is given, and no other orders were tried there.", "Against the structure on which the magnetic orders were first compared, the lowest one's relaxation strains the crystal by up to 1.9% and shifts atoms by up to 0.07 Å.", "Relaxed from bonds that are long and short in turn from ion to ion, which the starting structure's symmetry forbids, the crystal reaches a state with parallel spins that lies 43 meV per V below the state that is given, with a gap of about 0.6 eV. That shifts atoms by up to 0.07 Å, and the gain includes any tilts or other moves that come with it. So it would distort, and the values are the undistorted crystal's."]}, "run_times": {"this_property": ["Our DFT code, r²SCAN+U single point, 51 runs (spin-polarised): from 2.7 min (24 atoms, 256 k-points) to 37 min (48 atoms, 128 k-points) on 16 vCPUs (AMD EPYC), summing to 12 h.", "Our DFT code, r²SCAN+U single point, 22 runs (48 atoms, 128 k-points, spin-polarised): 18 to 36 min each on 16 vCPUs (AMD EPYC), summing to 9.3 h.", "Our DFT code, r²SCAN+U single point, with its SCF unconverged, 8 runs (48 atoms, 128 k-points, spin-polarised): 67 min to 2.9 h each on 16 vCPUs (AMD EPYC), summing to 15 h.", "Our DFT code, r²SCAN+U single point, 4 runs (48 atoms, 128 k-points, spin-polarised): 67 to 89 min each on 32 vCPUs (Intel Xeon), summing to 5.2 h.", "Our DFT code, PBEsol+U single point, 4 runs (24 atoms, spin-polarised): from 10 s to 14 s (both of those: 36 k-points) on 4 vCPUs (AMD EPYC), summing to 47 s.", "Our DFT code, PBEsol+U single point, 2 runs (24 atoms, spin-polarised): 12 s (160 k-points) and 20 s (189 k-points) on 16 vCPUs.", "Our DFT code, PBEsol+U search for the lowest filling of the orbitals, 2 runs (24 atoms, 15 k-points, spin-polarised, light settings): 8 s to 2.2 min each on 4 vCPUs (AMD EPYC).", "Our DFT code, PBEsol+U relaxation (24 atoms, 72 k-points, spin-polarised, 6 steps): 16 s on 16 vCPUs (AMD EPYC).", "Our DFT code, PBEsol+U single point with band energies, 2 runs (24 atoms, 189 k-points, spin-polarised): 13 s (bands at 12 k-points) and 27 s (bands at 100 k-points) on 16 vCPUs (AMD EPYC).", "Our DFT code, PBEsol+U DFPT permittivity and Born charges with their ground state (24 atoms, 189 k-points, 320-point k-mesh for the field's response in a reduced basis, spin-polarised): 6.2 min on 32 vCPUs (AMD EPYC).", "phonopy, phonon spectrum and thermal properties from given force constants (12 atoms): 8 s on 4 vCPUs (Intel Xeon).", "phonopy, phonon density of states from given force constants (12 atoms): 4 s on 4 vCPUs (Intel Xeon).", "Together these used 745 vCPU-hours."]}}